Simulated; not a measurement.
{"film": "amorphous In–Y oxide (In:Y = 5:1)", "defect": "one added H", "series": "Added H atoms in amorphous In–Y oxide (In:Y = 5:1), from site to site", "method": "Plane-wave PAW DFT in our DFT code, at the one k-point (¼, ¼, ¼) and at the film's own fixed lattice. r²SCAN found the structures, with the middle of a smooth cutoff at 330 eV in the searches and then at 540 eV. HSE06, DD-PBE0 and HISS are single points at those structures, at 510 eV. DD-PBE0 has 1/ε∞ = 0.248 of exact exchange, by the film's calculated ε∞, and HISS is a double range-separated hybrid. An even number of electrons was relaxed without spin, and then tested for a lower magnetic state in r²SCAN, but in the hybrids only at saddles with a narrow gap. \"HSE06, relaxed\" is no single point, but has each structure converged again in HSE06. At each charge DFT relaxed starting structures about the site, and for a full shell that stayed there a learned potential proposed more. The lowest form at the site was taken, which needn't be the lowest in the cell. Where hops were searched, it then settled, step by step, into any lower minimum that it reaches with its electrons kept, either over less than 0.2 eV or, if that minimum is no hop away, by a way no higher than its lowest hop. Values are for the settled form unless they say otherwise. H was searched throughout one sphere, of radius 3.5 Å about an O, so its forms lie at different places. At +1 it's a hydroxyl. At −1 it was searched as H⁻ on metal, and separately as a hydroxyl beside two electrons that metals trap within 4.2 Å of the H, and a level takes the lower of those in each method unless it says otherwise. That second search mostly began by drawing two metals together as the O between them made way, or by making room for a lone pair on any Sn, Sb or Ge. It had no learned potential, hops or settling, so how fast its form arises is unknown, and charge 0 wasn't started from it. A formation energy has the Fermi level at the conduction edge, counts O from ½O₂ and H from ½H₂ at rest, and has Kumagai and Oba's correction for a charge's images. A level (q/q′) is the Fermi level at which those charges tie. Levels are counted from the same method's conduction edge in the perfect cell, with its atoms at rest, so a negative one is in the gap and a positive one in the band. That edge is at Γ, from a 2×2×2 mesh. Electrons that spread over more than a quarter of the atoms are the band's, and give no value. Atoms' shares and charges, lengths and harmonic wavenumbers are r²SCAN's. A free energy adds the ideal gas and three modes for each atom that comes or goes, and no other change in the film's vibrations or edges. To see whether the glass itself had relaxed, each full shell's form was undone, with any missing O put back in the best of up to 25 holes. A form one hop away wasn't, and may include such a gain. It's the end of one of the lowest few hops, and others may end lower. A metal counts as bonded to O and to H within 2.65 and 2.45 Å for In and 2.95 and 2.7 Å for Y. A bond to O is broken or made if it passes that by 0.15 Å on both sides. Coordinates are in Å from the O, the vacant site, the H or the middle of two H.", "film's_making": "The film is modelled by 6 cubic and periodic cells of 150 atoms, with no surface and no hydrogen of their own. They're fully oxidised (In at +3, Y at +3), so no cation dopes them, and they have no carriers. A learned potential cooled each from a melt, at 30 K/ps from 1,900 to 700 K, at no pressure. Its cations began mixed at random, and cells so small can't show whether they would separate. 2 more of this film's cells were dropped for beginning to crystallise. r²SCAN relaxed the cells to zero pressure, though a cube keeps a shear stress, mostly of 1 to 2 GPa, and aged them: it put a vacancy (neutral, and +2) or a proton at each O, or a hydride beside each metal atom, relaxed, undid that and relaxed again, and kept forms that were over 0.04 eV lower with no O–O or metal–metal bond. A wider search can still find lower ones. A sputtered or ALD film isn't made so, and its structure may differ.", "known_errors": "A random sample of defects was repeated, across some tens of amorphous oxides of In or Sn with various other cations. At the same structures, 34 r²SCAN levels differed in VASP by 0.03 eV, and 70 formation energies by 0.05 (root mean squares; 2 and 4% of the gap). From each method's conduction edge, 136 levels lay on average 0.53 eV higher in r²SCAN than in the RPA with G₀W₀'s edge, and 0.38 higher in HSE06 (20 and 14% of G₀W₀'s gap). DD-PBE0's and HISS's differed from the RPA's by 2 and 4% of it (root mean squares), though their gaps are 19 and 23% wider. None of those was a one-electron level, or that of a hydroxyl's own search. At 16 sites in ten oxides with other cations than In, Ga and Zn, about 50% more starts were added to r²SCAN's search for a hydroxyl at −1. Fourteen kept their energy within 0.05 eV. One came out 0.09 eV higher, and one 0.74 lower, which lowers its level by about a third of r²SCAN's gap. The following tests are of the same methods in amorphous In–Ga–Zn oxides. At 34 sites r²SCAN's search was repeated with twice the effort and another seed. Of their 60 forms, 49 kept their energy within 0.05 eV. Seven came out lower, by up to 0.4 eV (about 30% of r²SCAN's gap), and four higher, by up to 0.75. Forms in five compositions were relaxed again in cells eight times as large, in r²SCAN at the lower cutoff and with no new search. Some bare vacancies then gave their electrons to the band, and fell by 0.4 to 1.5 eV (30% of r²SCAN's gap or more), so the small cell can hold forms that a film wouldn't. They were all three neutral ones whose filled level lay within 0.3 eV of the conduction edge, three of 13 from there to 0.7, and seven of nine at +1 within 0.6, but none of 13 deeper forms. With electrons kept at the defect, 39 levels moved by 0.05 eV (root mean square; 4% of that gap), and 81 formation energies by 0.06, but 20 others, in which more than five atoms move over 0.5 Å, by 0.18 (15%). Those tests were made before the hydroxyl was searched at −1. With about twice the starts its energy stayed within 0.05 eV at 17 of 24 sites, fell at six, by up to 0.3 eV (about 25% of r²SCAN's gap), and rose at one, by 0.4. A site then also starts from the whole cell's other minima, which lowered about one in eight, by a median of 0.3 eV and up to 1.2. Others may be missed by as much. In cells eight times as large, 20 forms with two electrons trapped beside one H were relaxed again too. Five of the nine whose filled level lay over r²SCAN's conduction edge or within 0.3 eV of it gave them to the band, but none of 11 deeper ones. With their electrons kept, their levels moved by 0.05 eV (root mean square; 3% of r²SCAN's gap). With the hydroxyl, 13 r²SCAN levels differed in VASP by 0.02 eV (2% of the gap), and 11 lay on average 0.57 eV over the RPA's, HSE06's 0.36 over, DD-PBE0's 0.04 under and HISS's 0.06 over (19, 12, 1 and 2% of G₀W₀'s gap). The correction for images puts its whole charge at the H, which by a model of two point charges lowers its level by about 0.02 eV.", "lab_check": "Nothing that this method gives for defects in this film has been checked against measurements. Against six measured amorphous oxides with Sn or Mg, HSE06's gaps were on average 31% too narrow, and HISS's and DD-PBE0's 12 and 15% off (root mean squares). What follows is of the same method in oxides of In, Ga and Zn alone. We found no measured thermodynamic level or formation energy of this defect in an amorphous film, so those and their trends with composition are unchecked. r²SCAN and HSE06 make H a shallow donor in crystalline ZnO, In₂O₃ and β-Ga₂O₃, as H or muonium is observed to be, while DD-PBE0 and HISS put its (+1/−1) level 0.3 eV under β-Ga₂O₃'s conduction edge. In dense amorphous InGaZnO₄ each method makes the lowest H⁺ stabler than the lowest H⁻ up to the conduction edge, in all eight cells, and in HSE06 no neutral atom was stable at any of 58 sites, as measured carriers and muons imply. A hydroxyl beside two trapped electrons, which was searched after that check, is stabler than the cell's lowest H⁺ at the edge in one of them in DD-PBE0 and HISS, and in none in r²SCAN or HSE06. With no bar set, H⁻'s filled level there (at the 50 or so sites where it stood out from the valence band) was on average 27% shallower in HSE06 than a measured state that grows with H but may be OH's, and 3 to 6% deeper in HISS and DD-PBE0. Five of hydrogen's harmonic wavenumbers in crystalline ZnO and In₂O₃ were 5.3% from measured ones in r²SCAN (root mean square, with the stretches' anharmonicity taken out), which just misses our bar of 5%. HSE06's gap of amorphous InGaZnO₄ is 21% under measured ones, and DD-PBE0's and HISS's are 8 to 9% over.", "cell": {"atoms": "In50 Y10 O90", "side_Å": 12.64, "film's_density_g/cm³": 6.63}, "site": "cell 5, site 71, an O that was chosen at random, apart from its cell's others", "cell's_gap_eV": {"r²SCAN": 1.56, "HSE06": 2.49, "DD-PBE0": 3.17, "HISS": 3.35, "HSE06, relaxed": 2.53}, "calculated_static_permittivity_in_the_correction": 16.1, "charges": [{"charge": "+1", "starting_structures": "58, of which 6 went to another place or bonding", "hydrogen_is": "a hydroxyl", "hydrogen": [{"nearest_O_Å": 1.004, "next_O_Å": 1.66, "between_those_O_Å": 2.66, "nearest_O's_metals": "In at 2.28 Å (6 O), In at 2.29 Å (6 O), Y at 2.41 Å (6 O)", "Bader_charge_e": 0.61}], "from_the_chosen_site_Å": 2.95, "film's_change": {"furthest_move": "O by 1.09 Å", "move_over_0.5_Å": "4 O", "bonds_broken": "5 In–O", "bonds_made": "3 In–O and 1 Y–O"}, "atoms_within_3.5_Å_xyz": "H 0.00 0.00 0.00; O -0.72 0.02 -0.70; O 1.32 0.05 1.01; In 1.99 0.43 -1.39; In -1.69 -1.85 0.22; O -1.59 -0.64 2.00; In -1.17 2.25 -0.79; O 0.98 2.28 -1.46; O 0.10 -2.82 0.70; Y 0.23 0.88 2.79; In 1.97 -1.96 1.18; O 2.48 -1.56 -0.89; Y -1.26 -0.42 -3.01; O -3.04 1.70 0.11; O 0.78 0.40 -3.38; O -1.74 -2.39 -1.88", "H's_wavenumbers_cm⁻¹": [2908, 1164, 1014], "formation_energy_eV": {"r²SCAN": -0.73, "HSE06": -0.6, "DD-PBE0": -0.3, "HISS": -0.3, "HSE06, relaxed": -0.57}, "of_which_the_images'_correction_in_r²SCAN_eV": 0.04, "to_add_for_a_free_energy_eV": {"for its H, against 0.05 bar of H₂": {"100 °C": 0.43}}}, {"charge": "0", "searched_without": "any start from the hydroxyl beside trapped electrons, which with one electron may be a form too, and the lowest", "starting_structures": "2, of which 2 gave electrons to the conduction band", "no_form": "r²SCAN found none here, and the hybrids weren't tried."}, {"charge": "−1", "searched_as": "H⁻ on metal", "starting_structures": "45, of which 12 went to another place or bonding and 6 gave electrons to the conduction band", "hydrogen_is": "H on metal", "hydrogen": [{"nearest_O_Å": 2.502, "its_metals": "In at 1.88 Å (5 O), In at 1.89 Å (4 O)", "Bader_charge_e": -0.45}], "from_the_chosen_site_Å": 2.57, "film's_change": {"furthest_move": "O by 0.72 Å", "move_over_0.5_Å": "1 O", "bonds_broken": "2 In–O", "bonds_made": "1 In–O and 1 Y–O"}, "atoms_within_3.5_Å_xyz": "H 0.00 0.00 0.00; In 1.82 -0.31 -0.39; In -1.35 -1.13 -0.68; O -2.32 0.73 -0.59; O -0.62 0.26 2.46; O 0.04 -2.55 0.21; O 1.01 0.36 -2.33; O 2.11 1.52 0.68; O 1.92 -1.05 1.79; In -1.96 1.53 1.38; In 1.46 0.99 2.65; In 0.05 -1.80 2.64; O -0.98 3.11 0.38; O -1.34 -1.65 -2.67", "H's_wavenumbers_cm⁻¹": [1486, 1029, 743], "highest_filled_Kohn–Sham_level_with_over_8%_on_H,_where_near_or_over_the_valence_edge_eV": {"r²SCAN": -1.29, "HSE06": -2.06, "DD-PBE0": -2.74, "HISS": -2.82, "HSE06, relaxed": -2.09}, "formation_energy_eV": {"r²SCAN": 1.32, "HSE06": 1.24, "DD-PBE0": 0.93, "HISS": 0.95, "HSE06, relaxed": 1.19}, "of_which_the_images'_correction_in_r²SCAN_eV": 0.09, "to_add_for_a_free_energy_eV": {"for its H, against 0.05 bar of H₂": {"100 °C": 0.32, "250 °C": 0.44}}}, {"charge": "−1", "searched_as": "a hydroxyl beside two trapped electrons", "starting_structures": "89, of which 45 gave electrons to the conduction band, 15 went to another place or bonding and 2 trapped their charge elsewhere in the film", "hydrogen_is": "a hydroxyl", "hydrogen": [{"nearest_O_Å": 0.969, "next_O_Å": 2.09, "between_those_O_Å": 2.98, "nearest_O's_metals": "In at 2.14 Å (6 O), Y at 2.24 Å (7 O)", "Bader_charge_e": 0.57}], "trapped_electrons": {"of_the_highest_filled_level": "In with 3 O has 23% (and gains 0.69 e), In with 4 O has 14% (and gains 0.43 e)", "closest_of_those_metals": "In–In at 2.84 Å, against 3.50 in the perfect film"}, "from_the_chosen_site_Å": 3.15, "film's_change": {"furthest_move": "O by 1.47 Å", "move_over_0.5_Å": "3 O and 1 In", "bonds_broken": "4 In–O", "bonds_made": "1 In–O"}, "atoms_within_3.5_Å_xyz": "H 0.00 0.00 0.00; O -0.21 -0.22 0.92; O 1.07 1.05 -1.46; O 0.59 -2.14 -1.23; O -1.96 1.65 -0.30; In -1.37 1.39 1.72; Y -0.03 -2.43 1.20; In -1.33 0.94 -2.18; In 1.97 1.88 0.31; In 1.89 -0.72 -2.14; O 0.61 2.40 1.83; O -2.41 -0.85 -1.89; O 2.96 0.58 1.52", "H's_wavenumbers_cm⁻¹": [3653, 859, 567], "trapped_electrons'_Kohn–Sham_level_eV": {"r²SCAN": -0.28, "HSE06": -0.8, "DD-PBE0": -1.45, "HISS": -1.27, "HSE06, relaxed": -0.89}, "formation_energy_eV": {"r²SCAN": 0.84, "HSE06": 0.52, "DD-PBE0": 0.22, "HISS": 0.17, "HSE06, relaxed": 0.48}, "of_which_the_images'_correction_in_r²SCAN_eV": 0.06, "to_add_for_a_free_energy_eV": {"for its H, against 0.05 bar of H₂": {"100 °C": 0.43}}, "relaxed_at_+1,_in_r²SCAN_at_the_lower_cutoff": {"over_the_form_given_at_+1_eV": 0.65, "film's_furthest_atom_from_its_first_place_Å": 1.23}}], "level_(+1/−1)_from_the_conduction_edge_eV": {"r²SCAN": 0.79, "HSE06": 0.56, "DD-PBE0": 0.26, "HISS": 0.23, "HSE06, relaxed": 0.53}, "that_level_with_each_form_at_−1_eV": {"searched as H⁻ on metal": {"r²SCAN": 1.02, "HSE06": 0.92, "DD-PBE0": 0.62, "HISS": 0.62, "HSE06, relaxed": 0.88}, "searched as a hydroxyl beside two trapped electrons": {"r²SCAN": 0.79, "HSE06": 0.56, "DD-PBE0": 0.26, "HISS": 0.23, "HSE06, relaxed": 0.53}}, "stable_charge_at_the_conduction_edge,_before_any_hop": {"r²SCAN": "+1", "HSE06": "+1", "DD-PBE0": "+1", "HISS": "+1", "HSE06, relaxed": "+1"}, "those_methods_agree_on_it": true, "notes": ["At charge +1, the film doesn't go back once the defect is undone, but in r²SCAN stays 0.10 eV over where it began.", "In the second form at −1, in r²SCAN, the highest filled level lies over the conduction edge or within 0.3 eV of it, so in a larger cell the band may take its electrons.", "In the second form at −1, the film doesn't go back once the defect is undone, but in r²SCAN stays 0.10 eV over where it began."], "note_on_the_runs": "A run of rough relaxations has up to four, with the time of all and the steps of the longest.", "run_times": ["rough r²SCAN relaxations of a search, in our DFT code, 57 runs (150 to 151 atoms): 107 to 2,887 s each on 4 vCPUs (AMD EPYC, AMD EPYC 9755, Intel Xeon).", "relaxations with a learned potential, and not DFT, 2 runs (151 atoms): 4 to 6 s each on one shared H100.", "r²SCAN relaxation and single point, in our DFT code, 6 runs (150 to 151 atoms): 170 to 396 s each on 8 vCPUs (AMD EPYC).", "single points in HSE06, DD-PBE0, HISS, with the search for lower states, in our DFT code, 4 runs (150 to 151 atoms): 39 to 53 s each on one H100.", "HSE06 relaxation and single point, in our DFT code, 4 runs (150 to 151 atoms): 22 to 29 s each on one H100.", "r²SCAN force constants by finite differences, in our DFT code, 3 runs (151 atoms): 212 to 548 s each on 8 vCPUs (AMD EPYC, AMD EPYC 9755).", "the molecule H₂ in each method, in our DFT code (2 atoms): 56 s on one H200.", "single points in r²SCAN, HSE06, DD-PBE0, HISS, with the search for lower states, in our DFT code (150 atoms): 116 s on one H100.", "single points in HSE06, with the search for lower states, in our DFT code (150 atoms): 33 s on one H100."]}